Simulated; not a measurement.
{"property": "formation energy and charge levels of a defect in a 2D semiconductor or insulator", "host": "monolayer phosphorene (black phosphorus)", "formula": "P", "defect": "an adatom of Sc", "symbol": "Sc_ad", "series": ["Adatoms on monolayer phosphorene, with what is put in changing", "Monolayers with Sc as an adatom, with the host changing"], "method": "Plane-wave PAW DFT in our DFT code, on a free-standing monolayer that repeats only in its plane, with no symmetry and no vibrations. r²SCAN+rVV10 made 103 rough relaxations in a cell of 48 sites at one k-point, from different sites, remade bonds, random moves and net spins, and from the lowest neutral shapes among 120 relaxations in a learned potential. The search had no starts from the learned potential PET-MAD. In 3,051 other cases its starts gave a neutral form over 0.1 eV (4% of a typical gap) below the other first starts' in 1.0%, and such a form of another defect in 2.4%. That test covered only neutral states. r²SCAN+rVV10 relaxed the lowest few at each charge in the main cell of 144 sites at Γ, and HSE06, which has no dispersion here, relaxed the lowest few of those, and each charge's shape at the next. r²SCAN+rVV10 also tried HSE06's lowest. rev-vdW-DF2 relaxed only r²SCAN+rVV10's lowest, or failing that HSE06's. Each of these three functionals has its own lattice, which is held. Forces were brought under 0.025 eV/Å. The charges from −2 to +2 were tried. The screened hybrid is a single point on HSE06's structure. It is r²SCAN with a share of exact exchange that follows the sheet's calculated screening, from 7% at short range to 100% at long range. Spin–orbit coupling is only in the values that name it, which are single points with any moment along the normal. Each listed charge's lowest state in the main cell was tested by our DFT code's search for lower electronic states. A charged cell is corrected to a lone defect by our own form of the dielectric-slab correction (after Komsa and others, Phys. Rev. X 4, 031044), with r²SCAN+rVV10's static polarisabilities and the far atoms' potentials.", "lab_check_and_known_error": "This kind missed its lab check for levels, sites and ionisation energies, and passed it for the type of doping. The levels were measured by tunnelling in Mo and W dichalcogenides on substrates, while these sheets are free, and are themselves uncertain by 0.1 to 0.35 eV. With spin–orbit shifts added, HSE06's one-electron levels missed 21 measured depths by 0.30 eV on average (14% of the gap, against a mark of 10%), mostly by being shallower, and ordered 87% of clearly different pairs rightly. Its charge transition levels missed 12 by 0.29 eV (15%), the screened hybrid's by 0.27 (14%), and both ordered only 55% rightly. HSE06 had the measured type of doping in 24 of 26 cases, and the site, shape or spin in 10 of 14, some of them measured on thicker crystals, and two hosts' ionisation energies missed by 3% on average. Before doubtful measurements were set aside those were 25 of 29, 10 of 15 and, for three hosts, 6%. No formation energy was checked against a measurement. In r²SCAN+rVV10, and mostly in Mo and W dichalcogenides, a cell about twice as large moved formation energies and levels by 0.02 eV on average (under 1% of the mean energy or gap), though a shallow carrier's can move by 0.2. In that functional VASP repeated 49 formation energies to 0.02 eV on average (0.7% of their mean size), and 99 levels to under 0.01 eV (0.3% of the gap). In 59 cases from across this kind, a search with three times the starts found an HSE06 state that was over 0.1 eV lower (4% of a typical gap) at 10 of 195 charges, by up to 0.85 eV, though at none in a Mo or W dichalcogenide.", "definitions": "A defect counts as named while its guests stay near their sites and no other atom leaves its own by most of a bond. Other defects of the same atoms, such as swaps, weren't searched in full. Charge transition levels are thermodynamic, between the lowest shapes and spins found at each charge, and include the weakly screened energy of charging a sheet in vacuum. Of the band gaps, only the screened hybrid's and G₀W₀'s have that energy too, so a level just beyond another method's edge (a negative depth) can be inside a free sheet's gap. The screened hybrid's depths can be a few tenths of an eV too large, as its gap is mostly wider than G₀W₀'s and lacks spin–orbit coupling. A substrate or a dielectric would narrow the gap, and make donors and acceptors shallower. A carrier spreads over the cell if its mean weight on the outer half of the atoms is over 60% of that on all. A charge that is only such a carrier isn't counted, and a method that doesn't hold a charge has no value for its levels. A defect that is positive at mid-gap acts as a donor, and one that is negative as an acceptor, while a neutral one may still be a deep trap. There two charges are given where a level lies within 0.1 eV, and a neutral defect's spread carrier counts as given up. The screening length is 2π times the in-plane polarisability. One-electron levels are Kohn–Sham eigenvalues above that method's valence band, aligned by the far atoms with no charge correction. They're among the ten bands on either side of the last filled one, less those that spread over the cell. Without spin or spin–orbit coupling each holds two electrons. HSE06's solid reservoirs have r²SCAN+rVV10's cells, which are scaled to its own minimum unless they hold layers, chains or molecules. In a limit that is rich in one of the host's elements, the monolayer sets the other's, and no further compound is considered. A method in which the monolayer is unstable against its elements has no such limits. Heights count from the bent sheet, and nearest atoms are in Å from the defect's middle, with z along the normal. Moments are Hirshfeld's. A small v is a vacancy.", "notes": ["In HSE06 and r²SCAN+rVV10 neutral Sc_ad is metastable, since the same atoms are lower as another defect, which is described at the end. No barrier between them was calculated, and no other neutral value is of that form.", "Sc_ad(+1) is counted, in r²SCAN+rVV10 and the runs that start from it, with a net spin of 2 μB (but nearer 0 with spin–orbit coupling, where it's free).", "Sc_ad(+1) has another spin within 0.05 eV in HSE06, so its spin is undecided.", "Sc_ad(+1) ended with other moments in r²SCAN+rVV10 with spin–orbit coupling than it started with.", "In HSE06 the level to the charge +2 lies well inside the valence band, and isn't listed.", "At the charge -2, HSE06 didn't hold a further electron at the defect.", "In the screened hybrid the charge -1 is stable over less than 0.15 eV, which is within the method's error."], "host_values": {"lattice_constants_Å": {"HSE06": [3.284, 4.583], "r²SCAN+rVV10": [3.288, 4.587], "rev-vdW-DF2": [3.309, 4.541]}, "bonds_in_HSE06_Å": {"P–P": [2.2, 2.23]}, "band_gap_eV": {"HSE06": 1.6, "screened hybrid": 2.15, "r²SCAN+rVV10": 1.03, "rev-vdW-DF2": 0.78, "r²SCAN+rVV10 with spin–orbit coupling": 1.03, "G₀W₀ from r²SCAN, on HSE06's structure": 2.18}, "valence_band_from_the_vacuum_eV": {"HSE06": -5.46, "screened hybrid": -5.76, "r²SCAN+rVV10": -5.2, "rev-vdW-DF2": -5.16, "r²SCAN+rVV10 with spin–orbit coupling": -5.2}, "static_screening_length_in_r²SCAN+rVV10_Å": 32.4}, "formation_energy_when_neutral_eV": {"caution": "Some of these results are doubtful; see the notes after them.", "from hcp Sc": {"HSE06": 1.11, "r²SCAN+rVV10": 0.95, "rev-vdW-DF2": 0.83}, "notes_on_the_results": {"caution": ["At the charge 0 the same atoms were 1.1 eV lower as another defect, in HSE06, which isn't counted."]}}, "energy_released_as_the_free_neutral_atom_joins_the_sheet_eV": {"HSE06": 2.43, "r²SCAN+rVV10": 3.21, "rev-vdW-DF2": 3.29}, "charge_with_the_Fermi_level_at_mid_gap": {"HSE06": "0", "screened hybrid": "0", "r²SCAN+rVV10": "0", "rev-vdW-DF2": "0"}, "charges_stable_within_the_gap": {"HSE06": [1, 0], "screened hybrid": [1, 0, -1]}, "charge_transition_levels": [{"transition": "(+1/0)", "caution": "Some of these results are doubtful; see the notes after them.", "from_the_vacuum_eV": {"HSE06": -4.81, "screened hybrid": -4.95, "r²SCAN+rVV10": -4.97, "rev-vdW-DF2": -5.19, "r²SCAN+rVV10 with spin–orbit coupling": -4.97}, "above_the_valence_band_eV": {"HSE06": 0.65, "screened hybrid": 0.81, "r²SCAN+rVV10": 0.23, "rev-vdW-DF2": -0.04, "r²SCAN+rVV10 with spin–orbit coupling": 0.23}, "below_the_conduction_band_eV": {"HSE06": 0.94, "screened hybrid": 1.34, "r²SCAN+rVV10": 0.8, "rev-vdW-DF2": 0.82, "r²SCAN+rVV10 with spin–orbit coupling": 0.8}, "notes_on_the_results": {"caution": ["At the charge +1, r²SCAN+rVV10 has another shape or spin than HSE06, and rev-vdW-DF2 starts from that. At the charge 0 the same atoms were 1.1 eV lower as another defect, in HSE06, which isn't counted."]}}, {"transition": "(0/-1)", "caution": "Some of these results are doubtful; see the notes after them.", "from_the_vacuum_eV": {"HSE06": -3.54, "screened hybrid": -3.63, "r²SCAN+rVV10": -3.8, "rev-vdW-DF2": -3.99, "r²SCAN+rVV10 with spin–orbit coupling": -3.8}, "above_the_valence_band_eV": {"HSE06": 1.92, "screened hybrid": 2.13, "r²SCAN+rVV10": 1.4, "rev-vdW-DF2": 1.16, "r²SCAN+rVV10 with spin–orbit coupling": 1.4}, "below_the_conduction_band_eV": {"HSE06": -0.32, "screened hybrid": 0.02, "r²SCAN+rVV10": -0.36, "rev-vdW-DF2": -0.38, "r²SCAN+rVV10 with spin–orbit coupling": -0.36}, "notes_on_the_results": {"caution": ["The defect overlaps its images, so this value depends on the cell's size. In r²SCAN+rVV10 it moves by +0.13 eV from Γ to the zone's boundary. At the charge 0 the same atoms were 1.1 eV lower as another defect, in HSE06, which isn't counted. At the charge -1 the same atoms were 2.0 eV lower as another defect, in r²SCAN+rVV10's rough search, which isn't counted."]}}], "agreement_of_the_methods": "HSE06, r²SCAN+rVV10 and rev-vdW-DF2 agree on the sign of the formation energy from the elements, and span 0.28 eV, or 25% of the largest. HSE06, screened hybrid, r²SCAN+rVV10 and rev-vdW-DF2 agree on its charge at mid-gap. From the vacuum, the 4 functionals' (+1/0) levels span 0.38 eV, or 24% of HSE06's gap. From the vacuum, the 4 functionals' (0/-1) levels span 0.45 eV, or 28% of HSE06's gap.", "states": [{"charge": 1, "method": "HSE06", "net_spin_μB": 0, "structure": "One Sc lies 1.66 Å beyond the sheet's outer plane of atoms, in a hollow, with 4 P at 2.55, 2.57 (×2) and 3.10 Å. The sheet bends by 0.3 Å across the cell.", "Bader_charges_e": ["Sc +1.39"], "one_electron_levels_in_the_gap_eV": {"HSE06": ["0.09: up, filled, 55% on P, 44% on Sc", "1.29: up, empty, 71% on P, 29% on Sc", "1.41: up, empty, 77% on P, 23% on Sc", "0.09: down, filled, 55% on P, 45% on Sc", "1.29: down, empty, 71% on P, 29% on Sc", "1.41: down, empty, 77% on P, 23% on Sc"], "r²SCAN+rVV10 with spin–orbit coupling": ["0.06 (×2): filled", "0.78 (×2): empty", "0.89 (×2): empty"]}, "charge_correction_eV": 0.71, "nearest_atoms": ["Sc 0.00 0.00 2.42", "P 0.00 -1.87 0.69", "P 1.56 1.09 0.69", "P -1.56 1.09 0.69", "P 0.00 2.66 0.82"], "next_states_found": [{"higher_by_eV": {"HSE06": 0.01}, "net_spin_μB": 2, "structure": "One Sc lies 1.67 Å beyond the sheet's outer plane of atoms, in a hollow, with 4 P at 2.55, 2.62 (×2) and 3.15 Å. The sheet bends by 0.3 Å across the cell."}, {"higher_by_eV": {"HSE06": 0.17}, "net_spin_μB": 0, "structure": "One P lies 0.87 Å outwards and 0.71 Å sideways from a site of P, with 3 P at 2.17, 2.21 and 2.25 Å. One P lies 0.55 Å inwards and 0.87 Å sideways from a site of P, with 2 P at 2.17 Å and 1 Sc at 2.44 Å. One Sc lies 0.79 Å outwards and 0.85 Å sideways from a site of P, with 5 P at 2.44, 2.52, 2.70, 2.82 and 2.85 Å. Those two sites are 2.24 Å apart. The sheet bends by 0.9 Å across the cell."}]}, {"charge": 0, "method": "HSE06", "net_spin_μB": 1, "structure": "One Sc lies 1.70 Å beyond the sheet's outer plane of atoms, in a hollow, with 4 P at 2.47, 2.58 (×2) and 3.14 Å. The sheet bends by 0.2 Å across the cell.", "largest_moments_μB": ["Sc 0.67", "P 0.09"], "Bader_charges_e": ["Sc +1.28"], "one_electron_levels_in_the_gap_eV": {"HSE06": ["0.58: up, filled, 68% on P, 32% on Sc", "0.66: up, filled, 58% on Sc, 42% on P", "0.79: down, filled, 74% on P, 26% on Sc"], "r²SCAN+rVV10 with spin–orbit coupling": ["0.31: filled", "0.50: filled", "0.58: filled"]}, "nearest_atoms": ["Sc 0.00 0.00 2.52", "P 0.00 -1.79 0.81", "P 1.55 1.12 0.79", "P -1.55 1.12 0.79", "P 0.00 2.69 0.89"], "next_states_found": [{"higher_by_eV": {"HSE06": 0.07}, "net_spin_μB": 1, "structure": "One Sc lies 1.33 Å beyond the sheet's outer plane of atoms, in a hollow, with 4 P at 2.49 (×2), 2.58 and 2.76 Å. Of the host's atoms, these have drawn apart: P–P from 2.20 to 2.96 Å. The sheet bends by 0.6 Å across the cell."}, {"higher_by_eV": {"HSE06": 0.26}, "net_spin_μB": 3, "structure": "One Sc lies 1.68 Å beyond the sheet's outer plane of atoms, in a hollow, with 4 P at 2.54, 2.59 (×2) and 3.19 Å. The sheet bends by 0.2 Å across the cell."}]}, {"charge": -1, "method": "HSE06", "net_spin_μB": 2, "structure": "One Sc lies 1.70 Å beyond the sheet's outer plane of atoms, in a hollow, with 4 P at 2.49, 2.56 (×2) and 3.19 Å. The sheet bends by 0.2 Å across the cell.", "largest_moments_μB": ["Sc 0.92", "P 0.12", "P 0.11", "P 0.11", "P 0.07", "P 0.06", "P 0.06"], "Bader_charges_e": ["Sc +1.19"], "one_electron_levels_in_the_gap_eV": {"HSE06": ["0.76: up, filled, 68% on P, 32% on Sc", "1.15: up, filled, 57% on P, 43% on Sc", "1.35: up, filled, 65% on P, 35% on Sc", "1.08: down, filled, 79% on P, 21% on Sc"], "r²SCAN+rVV10 with spin–orbit coupling": ["0.47: filled", "0.72: filled", "0.90 (×2): filled"]}, "charge_correction_eV": 0.53, "nearest_atoms": ["Sc 0.00 0.00 2.59", "P 0.00 1.81 0.88", "P 1.52 -1.12 0.86", "P -1.52 -1.12 0.86", "P 0.00 -2.71 0.90"], "next_states_found": [{"higher_by_eV": {"HSE06": 0.05}, "net_spin_μB": 0, "structure": "One Sc lies 1.70 Å beyond the sheet's outer plane of atoms, in a hollow, with 4 P at 2.48, 2.55 (×2) and 3.20 Å. The sheet bends by 0.2 Å across the cell."}, {"higher_by_eV": {"HSE06": 0.07}, "net_spin_μB": 2, "structure": "One Sc lies 1.34 Å beyond the sheet's outer plane of atoms, in a hollow, with 4 P at 2.48, 2.52 and 2.62 (×2) Å. Of the host's atoms, these have drawn apart: P–P from 2.20 to 2.94 Å. The sheet bends by 0.7 Å across the cell."}]}], "lowest_neutral_shapes_of_the_search": [{"method": "r²SCAN+rVV10, roughly, in the small cell", "above_the_lowest_eV": 0.0, "net_spin_μB": 1, "structure": "One Sc lies 1.28 Å beyond the sheet's outer plane of atoms, in a hollow, with 4 P at 2.46, 2.51, 2.58 and 2.78 Å. Of the host's atoms, these have drawn apart: P–P from 2.21 to 2.98 Å. The sheet bends by 0.4 Å across the cell."}, {"method": "r²SCAN+rVV10, roughly, in the small cell", "above_the_lowest_eV": 0.07, "net_spin_μB": 1, "structure": "One Sc lies 1.67 Å beyond the sheet's outer plane of atoms, in a hollow, with 4 P at 2.47, 2.54 (×2) and 3.10 Å."}], "the_same_neutral_atoms_as_another_defect": {"lower_by_eV": {"HSE06": 1.05, "r²SCAN+rVV10": 0.96}, "method": "HSE06", "net_spin_μB": 1, "structure": "One P lies 1.45 Å outwards and 1.09 Å sideways from a site of P, with 2 P at 2.13 and 2.16 Å and 1 Sc at 2.59 Å. From it, that site's other neighbours are 1 P at 4.53 Å. One P lies 0.88 Å outwards and 0.62 Å sideways from a site of P, with 2 P at 2.13 and 2.22 Å and 1 Sc at 2.78 Å. From it, that site's other neighbours are 1 P at 3.42 Å. One Sc lies 0.12 Å inwards and 1.04 Å sideways from a site of P, with 7 P at 2.48, 2.57, 2.59, 2.78, 2.80 (×2) and 3.14 Å. Those two sites are 2.21 Å apart, in one plane of atoms. The sheet bends by 0.5 Å across the cell."}, "run_times": ["r²SCAN+rVV10 single point in our DFT code (48 atoms): 12 s on 4 vCPUs (AMD EPYC).", "r²SCAN+rVV10 rough relaxations of the search, up to eight in turn, in our DFT code, 19 runs (49 atoms): 77 to 2,616 s each on 4 vCPUs (AMD EPYC 9755).", "relaxations with a learned potential, and not DFT (49 atoms): 9 s on one shared H100.", "r²SCAN+rVV10 single point in our DFT code, 6 runs (144 to 145 atoms): 32 to 177 s each on 16 vCPUs (AMD EPYC, AMD EPYC 9755).", "r²SCAN+rVV10 relaxation in our DFT code, 18 runs (145 atoms): 238 to 1,509 s each on 16 vCPUs (AMD EPYC 9755, Intel Xeon 6975P-C).", "HSE06 single point in our DFT code (144 atoms): 13 s on one H200.", "HSE06 relaxation in our DFT code, 13 runs (145 atoms): 16 to 35 s each on one H100.", "r²SCAN+rVV10 search for a lower electronic state in our DFT code, 7 runs (145 atoms): 302 to 2,235 s each on 16 vCPUs (AMD EPYC 9755, Intel Xeon 6975P-C).", "HSE06 search for a lower electronic state in our DFT code, 9 runs (145 atoms): 28 to 98 s each on one H100.", "screened hybrid single point in our DFT code (144 atoms): 35 s on one H200.", "screened hybrid single point with a search for a lower electronic state in our DFT code, 4 runs (145 atoms): 49 to 133 s each on one H100.", "rev-vdW-DF2 single point in our DFT code (144 atoms): 20 s on 16 vCPUs (AMD EPYC).", "rev-vdW-DF2 relaxation with a search for a lower electronic state in our DFT code, 4 runs (145 atoms): 294 to 333 s each on 16 vCPUs (AMD EPYC 9755).", "r²SCAN+rVV10 spin–orbit single point in our DFT code (144 atoms): 10 s on one H100.", "r²SCAN+rVV10 spin–orbit single point with a search for a lower electronic state in our DFT code, 4 runs (145 atoms): 28 to 53 s each on one H100."]}